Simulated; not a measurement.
{"formula": "BiTeO4", "space_group": "C2", "property": "vacancy", "of": {"defect": "Te vacancy", "site": ["Te", "4c", 0.2328, 0.6301, 0.6354], "charge": 0}, "method": {"name": "r²SCAN supercell, relaxed in a fixed cell", "program": "dft", "known_error": "In 25 pure metals the vacancy's energy was 0.3 eV from the measured one on average and up to 1.1 eV off, and five vacancies other than O's in compounds with a gap were 0.2 to 1.1 eV too low; no alloy or metallic compound was checked, and of magnetic compounds only two oxides, whose O vacancies were 0.3 and 0.9 eV too high."}, "notes": ["It is in a supercell of 72 atoms that repeats every 10.3 Å.", "In the compound the chemical potential of Te is at most its element's, and wherever it is lower, the vacancy costs less by as much.", "Only the neutral defect was calculated, though in a crystal with a gap a charged one may cost less.", "An element's sites are numbered in the order in which the structure lists them.", "The values leave out spin–orbit coupling.", "The remaining notes are on the crystal's structure and ground state.", "With spin–orbit coupling a gap in r²SCAN is usually too narrow, so it needn't be nearer the real one than the gap without."], "structure": {"cell": {"a": 12.788, "b": 5.608, "c": 10.306, "beta": 114.56}, "sites": [["Bi", "2a", 0, 0, 0], ["Bi", "2b", 0, 0.0673, 0.5], ["Bi", "4c", 0.2251, 0.5085, 0.0986], ["Te", "4c", -0.0006, 0.552, 0.2493], ["Te", "4c", 0.2328, 0.6301, 0.6354], ["O", "4c", 0.0685, 0.767, 0.4058], ["O", "4c", 0.0784, 0.331, 0.9065], ["O", "4c", 0.1003, 0.6675, 0.1662], ["O", "4c", 0.0989, 0.3019, 0.3584], ["O", "4c", 0.1033, 0.7924, 0.874], ["O", "4c", 0.111, 0.4527, 0.6699], ["O", "4c", 0.1833, 0.9416, 0.6541], ["O", "4c", 0.1849, 0.148, 0.1585]], "relaxed_in": "r²SCAN", "starting_structure": "a calculated one from the Alexandria database"}, "values": {"formation_energy_with_its_atom_put_in_its_element_eV": 5.95, "element_as": "trigonal Te (space group P3_121)", "change_of_net_moment_muB": 0.0}, "ground_state": {"method": "r²SCAN", "program": "dft", "energy_above_hull_meV_per_atom": 0, "magnetic_order": "none"}, "notes_on_the_results": {"notes": ["Of the sites that DFT relaxed, the cheapest is Te2. With no atom moved, it would take 11.09 eV in a run without spin, and perhaps far less with spin.", "Relaxing moves the nearest atoms: 3 O by between 1.04 Å inwards and 0.06 Å outwards. That counts only the distance from the site, and the whole move is up to 1.96 Å. The distances that shorten by 0.4 Å or more, to under 3.6 Å, are 1 O–O from 2.92 to 1.41 Å, 1 O–O from 2.56 to 1.45 Å, 1 O–Te from 3.63 to 2.98 Å and 1 O–O from 5.07 to 3.38 Å.", "The crystal's gap in r²SCAN is 3.00 eV, and the vacancy leaves no level deep in it, and no free electrons or holes. Its filled levels lie up to about 0.3 eV above the valence band.", "A learned potential (PET-OMat) gave DFT its first guess. It also pushed the atoms around this vacancy to look for other minima, and the lowest that it reached in that way led DFT to the form that counts. Such a search can miss a still lower one. Ten further starting structures for DFT, on one of the sites, had a new bond or two between the vacancy's anions, or one anion moved into the empty site. Those gave no clearly lower form. Also relaxed: Te2 from a starting structure with bonded anions, 0.54 eV higher (its largest move is O's 1.62 Å, its shortest new contact is O–O at 1.40 Å and its highest filled level lies about 0.5 eV above the valence band); Te2 from a starting structure with bonded anions, 0.60 eV higher (its largest move is O's 2.54 Å and its shortest new contact is O–O at 1.44 Å); Te2 from a starting structure with bonded anions, 0.66 eV higher (its largest move is O's 1.37 Å, its shortest new contact is O–O at 1.41 Å and its highest filled level lies about 0.5 eV above the valence band); Te2 from a starting structure with bonded anions, 0.74 eV higher; Te2 from a starting structure with bonded anions, 1.04 eV higher; Te2 from a starting structure with an anion in the empty site, 1.21 eV higher; Te2 from the undistorted crystal, 2.11 eV higher. A further site was relaxed only with that potential, which can't rule out Te1.", "The remaining notes are on the crystal's structure and ground state.", "Without spin–orbit coupling, a wide gap in r²SCAN of an oxide of Bi is typically within about 10% of the measured edge of absorption."]}, "run_times": {"this_property": ["The learned potential PET-OMat, relaxations of a supercell with a vacancy (71 atoms, 2 defect positions): 85 s on 16 vCPUs (AMD EPYC).", "r²SCAN relaxation in a fixed cell, 13 runs (9 k-points): from 50 s (72 atoms, 7 steps) to 3.1 min (71 atoms, 24 steps) on 16 vCPUs (AMD EPYC), summing to 18 min.", "r²SCAN single point, 27 runs: from 12 s (24 atoms, 81 k-points) to 67 s (71 atoms, 3×3×3 k-mesh) on 16 vCPUs (AMD EPYC), summing to 20 min.", "r²SCAN single point (24 atoms, 27 k-points): 16 s on 4 vCPUs (AMD EPYC).", "Together these used 11 vCPU-hours.", "Its runs, timed or not, include those on the perfect crystal, but not any shared ones behind its element's energy."]}}